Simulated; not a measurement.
{"formula": "Cr2AlC", "space_group": "P6_3/mmc", "property": "sound speeds, the Debye temperature, and rough estimates of the thermal conductivity", "method": {"name": "Christoffel's equation for sound, starting from the crystal as relaxed in r²SCAN+D4", "program": "dft", "run_in": "r²SCAN+D4", "by_quantity": ["Debye temperature, longitudinal speed of sound, transverse speed of sound: r²SCAN+D4, from the elastic constants"], "in_general": "The elastic constants, from strained cells in the ground state's own method, give the speeds and the Debye temperature. Cahill's model gives the conductivity of a glass, and Slack's formula a rough one for the crystal, with no scattering calculated and the anharmonicity guessed from Poisson's ratio. In our test on 51 measured crystals, with r²SCAN's elastic constants, Slack's was typically off by a factor of 2.6, either way. The ground state's own program gives the stresses. Our own scripts fit the elastic constants to them, and apply the published formulas."}, "structure": {"cell": {"a": 2.842, "c": 12.752}, "sites": [["Cr", "4f", "1/3", "2/3", 0.5859], ["Al", "2c", "1/3", "2/3", 0.25], ["C", "2a", 0, 0, 0]], "relaxed_in": "r²SCAN+D4", "starting_structure": "a calculated one from the Materials Project"}, "values": {"longitudinal_sound_speed_of_a_polycrystal_in_km/s": 8.16, "shear_sound_speed_of_a_polycrystal_in_km/s": 5.08, "Debye_mean_of_the_sound_speeds_in_km/s": 5.6, "highest_sound_speed_in_any_direction_in_km/s": 8.19, "lowest_sound_speed_in_any_direction_in_km/s": 5.01, "acoustic_impedance_of_a_polycrystal_in_MRayl": 43.4, "Debye_temperature_from_the_elastic_constants_in_K": 746, "least_lattice_thermal_conductivity_at_300_K_by_Cahill's_model_in_W/(m_K)": 1.5, "lattice_thermal_conductivity_at_300_K_by_Slack's_formula_in_W/(m_K)": null}, "notes_on_the_results": {"notes": ["Sound, from the elastic constants by the DFT code's r²SCAN+D4: in a polycrystal 8.16 km/s lengthwise and 5.08 in shear, from a bulk modulus of 171 GPa, a shear modulus of 137 GPa and a density of 5.32 g/cm³. Its acoustic impedance is 43.4 MRayl.", "The three waves' speeds in km/s are 8.16, 5.21 and 5.01 along a; 8.19, 5.01 and 5.01 along c. Over all directions they range from 5.01 to 8.19.", "Debye temperature: 746 K, from a mean speed of 5.60 km/s, which is over the single crystal's directions and weights the slowest waves most.", "Cahill's model gives 1.50 W/(m K) at 300 K for the conductivity that its lattice would have as a glass, which is roughly the least that it could have.", "In r²SCAN+D4 it is a metal, whose electrons carry and scatter heat, so Slack's estimate is left out.", "A scan of these strained cells with the program dftd4 found no sharp step in D4."]}, "run_times": {"this_calculation": ["r²SCAN+D4 relaxation in a fixed cell for the elastic constants, 7 runs (16 atoms, 2,016 k-points, spin-polarised): from 1.8 min (3 steps) to 11 min (5 steps) on 16 vCPUs, summing to 42 min.", "dftd4, D4 dispersion coefficients under strain (16 atoms): 1 s on 4 vCPUs (Intel Xeon).", "Together these used 11 vCPU-hours."]}}